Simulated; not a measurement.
{"formula": "MgCuP", "space_group": "P-62m", "property": "Bader charges", "method": {"name": "r²SCAN, with Bader's analysis of the density", "program": "our DFT code", "known_error": "In our tests on over 100 crystals, our DFT code's and VASP's mean charges of an element differed by 0.01 e in the median, and by about 0.3 e at most, in perchlorates, where our DFT code's match a calculation with all the electrons."}, "notes": ["Sites are numbered by element in the order of the structure's list, and are given only where an element's atoms differ by 0.05 e or more.", "A Bader charge is not an oxidation state: in a salt it's usually smaller, and in an alloy it also counts how the atoms share the space.", "Our own script averages the atoms' charges, and gives any maximum of the density on a bond between two like atoms of a non-metal or metalloid to those atoms.", "Electrons between the atoms, as in an electride, count as an atom's unless the density has a maximum there."], "caution": "The crystal's structure or ground state is in some doubt; see the notes after the results.", "structure": {"cell": {"a": 6.315, "c": 3.8}, "sites": [["Mg", "3f", 0.4115, 0, 0], ["Cu", "3g", 0.7492, 0, 0.5], ["P", "1a", 0, 0, 0], ["P", "2d", "1/3", "2/3", 0.5]], "relaxed_in": "r²SCAN", "starting_structure": "a calculated one from the Open Quantum Materials Database"}, "values": {"mean_charges_e": {"Mg": 1.67, "Cu": 0.04, "P": -1.71}, "charges_of_unlike_sites_e": {"P1": -1.49, "P2": -1.82}, "mean_basin_volumes_Å3": {"Mg": 5.6, "Cu": 13.7, "P": 24.4}}, "ground_state": {"method": "r²SCAN", "program": "our DFT code", "energy_above_hull_meV_per_atom": 9, "magnetic_order": "none"}, "notes_on_the_results": {"notes": ["The remaining notes are on the crystal's structure and ground state.", "The crystal lies 9 meV per atom above another structure of this formula, one from the Materials Project in space group Pnma.", "The ground state's bands, in r²SCAN, touch or overlap only slightly, and that functional can close a real gap."]}, "run_times": {"this_property": ["Our DFT code, r²SCAN single point with Bader charges (9 atoms, 832 k-points): 28 s on 4 vCPUs (AMD EPYC)."]}}